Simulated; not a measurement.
{"formula": "YUSe4", "space_group": "C2/m", "property": "altermagnetism and spin splitting", "method": {"name": "r²SCAN+rVV10", "program": "dft", "known_error": "Its classing of a given order agreed with a second analysis for all 137 antiferromagnets in our tests, so it is as sure as the calculated order and structure."}, "notes": ["The values leave out spin–orbit coupling.", "The remaining notes are on the crystal's structure and ground state.", "A partly filled 5f shell has several states in r²SCAN, and a calculation can end in one that is up to 0.1 eV per atom above the lowest, with another gap and another ranking of the magnetic orders.", "The moments on uranium are the spins alone, without the orbital moment, which opposes the spin and is usually as large or larger. The real moments on uranium, and their order, may be quite different, or they may vanish.", "r²SCAN puts the filled 5f levels of uranium too high and the empty ones too low, so the real gap may be much wider than r²SCAN's.", "r²SCAN+rVV10 can choose the wrong magnetic order, or give one to a crystal that really has none."], "structure": {"cell": {"a": 12.502, "b": 4.151, "c": 7.048, "beta": 101.18}, "sites": [["Y", "2a", 0, 0, 0], ["U", "2d", 0, 0.5, 0.5], ["Se", "4i", 0.1227, 0, 0.388], ["Se", "4i", 0.3772, 0, 0.1369]], "relaxed_in": "r²SCAN+rVV10", "starting_structure": "a calculated one from the Alexandria database"}, "values": {"is_altermagnet": false, "largest_spin_moment_within_a_sphere_μB": 1.36}, "ground_state": {"method": "r²SCAN+rVV10", "program": "dft", "energy_above_hull_meV_per_atom": 61, "magnetic_order": "antiferromagnetic"}, "notes_on_the_results": {"notes": ["In the calculated order, spins are opposed in all of the U–U pairs at 4.15 Å. The real crystal's pattern can be another.", "It isn't an altermagnet, since a translation takes one spin's atoms to the other's, which makes the two spins' bands the same at every k-point. None of the orders that were searched is one."]}}